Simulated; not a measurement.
{"formula": "YNi5Ga7", "space_group": "Imm2", "property": "electric field gradients and quadrupole couplings", "method": {"name": "r²SCAN", "program": "our DFT code", "known_error": "In our tests on 74 crystals, 83 quadrupole couplings of various elements lay typically 10% from the measured ones, and within 25% four times in five, though small ones can be far off."}, "notes": ["The gradients are for atoms at rest. Vzz is the tensor's principal value of largest size. A coupling is the size of eQVzz/h, for the isotope's tabulated quadrupole moment Q (Stone, IAEA, INDC(NDS)-0833, 2021). A site's number counts its element's sites in the structure's order."], "caution": "Some of these results are doubtful; see the notes after them.", "structure": {"cell": {"a": 5.018, "b": 8.572, "c": 8.352}, "sites": [["Y", "2a", 0, 0, 0], ["Ni", "2b", 0, 0.5, 0.2724], ["Ni", "8e", 0.2471, 0.2596, 0.753], ["Ga", "2a", 0, 0, 0.355], ["Ga", "2a", 0, 0, 0.6617], ["Ga", "2b", 0, 0.5, 0.7373], ["Ga", "4d", 0, 0.2974, 0.4923], ["Ga", "4d", 0, 0.3439, 0.0209]], "relaxed_in": "r²SCAN", "starting_structure": "a calculated one from the Alexandria database"}, "values": {"sites": {"Y": {"Vzz_1e21_V_per_m2": 3.06, "asymmetry": 0.75}, "Ni1": {"Vzz_1e21_V_per_m2": -3.3, "asymmetry": 0.54, "isotope": "61Ni", "quadrupole_coupling_size_MHz": 12.9, "highest_NQR_line_MHz": 6.77}, "Ni2": {"Vzz_1e21_V_per_m2": 1.33, "asymmetry": 0.69, "isotope": "61Ni", "quadrupole_coupling_size_MHz": 5.21, "highest_NQR_line_MHz": 2.8}, "Ga1": {"Vzz_1e21_V_per_m2": 8.14, "asymmetry": 0.3, "Vzz_axis": "along a", "isotope": "69Ga", "quadrupole_coupling_size_MHz": 33.7, "highest_NQR_line_MHz": 17.1}, "Ga2": {"Vzz_1e21_V_per_m2": -4.89, "asymmetry": 0.36, "Vzz_axis": "along c (along its bonds to Ga and Y)", "isotope": "69Ga", "quadrupole_coupling_size_MHz": 20.2, "highest_NQR_line_MHz": 10.3}, "Ga3": {"Vzz_1e21_V_per_m2": 8.96, "asymmetry": 0.63, "Vzz_axis": "along c", "isotope": "69Ga", "quadrupole_coupling_size_MHz": 37.1, "highest_NQR_line_MHz": 19.7}, "Ga4": {"Vzz_1e21_V_per_m2": 7.5, "asymmetry": 0.87, "Vzz_axis": "at 75° to its shortest bond (to Ni)", "isotope": "69Ga", "quadrupole_coupling_size_MHz": 31.0, "highest_NQR_line_MHz": 17.3}, "Ga5": {"Vzz_1e21_V_per_m2": 7.61, "asymmetry": 0.65, "Vzz_axis": "along a", "isotope": "69Ga", "quadrupole_coupling_size_MHz": 31.5, "highest_NQR_line_MHz": 16.8}}}, "ground_state": {"method": "r²SCAN", "program": "our DFT code", "energy_above_hull_meV_per_atom": 42, "magnetic_order": "none"}, "notes_on_the_results": {"notes": ["By Löwdin's projections, Ga1's p orbital along the axis of Vzz holds 0.63 electrons, and the two across it 0.83 each on average; Ga3's p orbital along the axis of Vzz holds 0.68 electrons, and the two across it 0.86 each on average; Ga5's p orbital along the axis of Vzz holds 0.63 electrons, and the two across it 0.83 each on average. These counts move charge from anions to cations, so they compare only between sites with like neighbours, and to about 0.03 electron. In our tests such counts followed large changes of a gradient, but not always those of about 10%.", "The gradient at Ni1 and Ni2 is less sure than the known error says. In our repeats of gradients over 0.3 × 10²¹ V/m² that passed our other checks, our DFT code's and VASP's sizes differed by over a quarter at 17 of 48 sites of Ni and 12 of 44 of Ir, against 4% of all others.", "At Y, Ni1 and Ni2, a coarser mesh of k-points may change the gradient by up to a quarter, or by 0.04 × 10²¹ V/m² where it is small.", "Where the asymmetry is near 1, Vzz's sign and axis say little."]}, "run_times": {"this_property": ["Our DFT code, r²SCAN single point with electric field gradients, 2 runs (13 atoms): 23 s (500 k-points) and 52 s (1,215 k-points) on 16 vCPUs (AMD EPYC).", "Our DFT code, r²SCAN single point (13 atoms, 500 k-points): 26 s on 16 vCPUs (AMD EPYC).", "Together these used 27 vCPU-minutes."]}}